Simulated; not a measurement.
{"formula": "CdMn7O12", "space_group": "Im-3", "property": "electric field gradients and quadrupole couplings", "method": {"name": "r²SCAN+U (U = 1.7 eV on Mn)", "program": "dft", "known_error": "In our tests on 74 crystals, none a known magnet or with a U, 83 quadrupole couplings lay typically 10% from the measured ones, but small ones can be far off, and in four salts with nearly degenerate d orbitals Fe's Mössbauer splittings were mostly 1.6 to 3 times too large."}, "notes": ["The gradients are for atoms at rest. Vzz is the tensor's principal value of largest size. A coupling is the size of eQVzz/h, for the isotope's tabulated quadrupole moment Q (Stone, IAEA, INDC(NDS)-0833, 2021). A site's number counts its element's sites in the structure's order.", "The gradients are those of the magnetic state, whose order, uneven filling of the orbitals or slight distortion can give a site a gradient or an asymmetry that the structure's symmetry forbids. Where it makes a site's atoms differ, the largest is given. An NQR line leaves out the hyperfine field of that order, which would split it.", "The remaining notes are on the crystal's structure and ground state.", "r²SCAN+U can choose the wrong magnetic order, or give one to a crystal that really has none."], "caution": "Some of these results are doubtful; see the notes after them.", "values": {"sites": {"Cd": {"Vzz_1e21_V_per_m2": 0.0}, "Mn1": {"Vzz_1e21_V_per_m2": 10.0, "asymmetry": 0.21, "Vzz_axis": "along ⟨100⟩", "isotope": "55Mn", "quadrupole_coupling_size_MHz": 79.9, "highest_NQR_line_MHz": 23.8}, "Mn2": {"Vzz_1e21_V_per_m2": -0.17, "asymmetry": 0.0, "Vzz_axis": "along ⟨111⟩", "isotope": "55Mn", "quadrupole_coupling_size_MHz": 1.32, "highest_NQR_line_MHz": 0.397}, "O": {"Vzz_1e21_V_per_m2": -7.22, "asymmetry": 0.61, "isotope": "17O", "quadrupole_coupling_size_MHz": 4.47, "highest_NQR_line_MHz": 1.26}}}, "structure": {"cell": {"a": 7.386}, "sites": [["Cd", "2a", 0, 0, 0], ["Mn", "6b", 0, 0.5, 0.5], ["Mn", "8c", 0.25, 0.25, 0.25], ["O", "24g", 0, 0.1786, 0.3097]], "relaxed_in": "r²SCAN+U (U = 1.7 eV on Mn)", "starting_structure": "a calculated one from the Materials Project"}, "ground_state": {"method": "r²SCAN+U", "program": "dft", "energy_above_hull_meV_per_atom": 30, "magnetic_order": "ferromagnetic", "kind_of_order_is_decided_in_this_method": false}, "notes_on_the_results": {"notes": ["By Löwdin's projections, Mn1's d orbitals hold 5.02 electrons, and dxy + dx²−y² − (dxz + dyz)/2 − dz² is −0.22, with z along the axis of Vzz; Mn2's d orbitals hold 5.01 electrons, and dxy + dx²−y² − (dxz + dyz)/2 − dz² is −0.02, with z along the axis of Vzz. These counts move charge from anions to cations, so they compare only between sites with like neighbours, and to about 0.03 electron. A positive imbalance makes Vzz more positive, but uneven p orbitals, which aren't counted, often outweigh it.", "At O, a coarser mesh of k-points may change the gradient by up to a quarter, or by 0.04 × 10²¹ V/m² where it is small.", "The remaining notes are on the crystal's structure and ground state.", "The crystal's relaxation began in space group R-3 with 20 atoms in the primitive cell, and ended within 0.03 Å of the higher symmetry of space group Im-3.", "The Mn ions lie on a symmetry axis and, by a rough count from the net moment, may have their d level partly filled, and no run started from a Jahn–Teller distortion that alternates from ion to ion. So r²SCAN+U could have missed a gap that needs such a distortion, or an order of the orbitals or charges.", "The electrons with a U may settle in several states, and this is the lowest that a search found in this cell.", "The ground state's Fermi level lies about 1.0 eV above a gap of about 0.4 eV, with 3 electrons between them for every 20 atoms.", "The crystal comes out as a metal with its U, which suits insulators: a U favours moments, and an order of charges or orbitals that would open a gap can be missed."]}, "run_times": {"this_property": ["r²SCAN+U single point with electric field gradients, 2 runs (20 atoms, spin-polarised): 23 s (8×8×8 k-mesh) and 37 s (864 k-points) on 16 vCPUs (AMD EPYC).", "r²SCAN+U single point (20 atoms, 8×8×8 k-mesh, spin-polarised): 26 s on 16 vCPUs (AMD EPYC).", "Together these used 23 vCPU-minutes."]}}